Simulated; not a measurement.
{"formula": "ThRu2Ge2", "space_group": "I4/mmm", "property": "orbital make-up of the electronic states", "method": {"name": "r²SCAN, with Löwdin's projections of the states", "program": "our DFT code", "known_error": "In our tests on 61 crystals, our DFT code and VASP agreed within 0.05 eV on a centre and 1 point on a share nine times in ten, but another choice of orbitals often changes a share by 10 to 60% of itself, and typically moves a centre by 0.1 eV, or by 0.3 for an early metal's d and 0.7 for a metal's p."}, "notes": ["Our DFT code projects the states on free atoms' orbitals, made orthogonal by Löwdin's method, and our own script averages over energy, so counts and shares are approximate.", "A shell's centre is the mean energy of the middle 80% of its filled states, over all its element's atoms, and its marks are the means around their 10% and 90% points. Its count includes its share of the bonds, so a formally empty shell has one too.", "Energies are from the Fermi level, and states are counted down to −12 eV, or −17 for Th 6d, Ge 4s and Ge 4p. A shell may have gaps between its marks, so its centre is a mean and needn't be a level. Weight in a distant band can pull a mark far out, and the centre too.", "Densities of states are of both spins, and are converged to about 5%, except beside narrow peaks and in dips. Those at the Fermi level are averaged over about 0.1 eV, so beside a steep edge they take in its tail.", "The rest of the states lies in shells that aren't named, such as most elements' outer s, or in no orbital, as between the atoms. Most metals' empty p shells aren't projected on, so their neighbours' counts and shares take in part of that weight.", "The d shell of Th is wide enough to take in part of the neighbours' states, so its weight in the filled states and at the Fermi level can be too high.", "The f shell of Th is empty in the free atom, so its count is mixed in from other states, and its weight in the filled states and at the Fermi level depends much on the projection.", "These states are calculated without spin–orbit coupling, which would split Th 5f and Th 6d."], "values": {"filled_shells": {"Th 6d": {"electrons_per_atom": 2.6, "centre_eV": -2.83, "lower_mark_eV": -7.7, "upper_mark_eV": -0.5}, "Th 5f": {"electrons_per_atom": 0.5, "centre_eV": -1.93, "lower_mark_eV": -5.0, "upper_mark_eV": -0.3}, "Ru 4d": {"electrons_per_atom": 7.4, "centre_eV": -2.43, "lower_mark_eV": -4.8, "upper_mark_eV": -0.9}, "Ge 4s": {"electrons_per_atom": 1.3, "centre_eV": -9.43, "lower_mark_eV": -10.6, "upper_mark_eV": -5.5}, "Ge 4p": {"electrons_per_atom": 2.7, "centre_eV": -3.64, "lower_mark_eV": -5.9, "upper_mark_eV": -1.3}}, "states_at_the_fermi_level_per_eV_per_atom": 0.45, "mean_states_per_eV_per_atom_in_ranges_from_the_fermi_level": {"−1.5 to 0 eV": 0.81, "−0.3 to 0 eV": 0.48, "0 to 0.3 eV": 0.39, "0 to 1.5 eV": 0.54}, "shares_at_the_fermi_level_percent": {"Ru 4d": 39, "Th 6d": 24, "Ge 4p": 15, "Th 5f": 10, "Ge 4s": 2, "the rest": 9}, "states_at_the_fermi_level_per_eV_per_atom_of_its_element": {"Th 6d": 0.55, "Th 5f": 0.23, "Ru 4d": 0.44, "Ge 4s": 0.027, "Ge 4p": 0.17}}, "structure": {"cell": {"a": 4.287, "c": 9.921}, "sites": [["Th", "2a", 0, 0, 0], ["Ru", "4d", 0, 0.5, 0.25], ["Ge", "4e", 0, 0, 0.3684]], "relaxed_in": "r²SCAN", "starting_structure": "a calculated one from the Materials Project"}, "ground_state": {"method": "r²SCAN", "program": "our DFT code", "energy_above_hull_meV_per_atom": 0, "magnetic_order": "none"}, "notes_on_the_results": {"notes": ["Within 1.5 eV of the Fermi level the density of states, per eV and atom and averaged over about 0.1 eV, is highest (1.40) at the lower end of that range. Within 1.5 eV of the Fermi level it is lowest (0.34) at +0.40 eV."]}, "run_times": {"this_property": ["Our DFT code, r²SCAN single point with density of states (5 atoms, 9×9×9 k-mesh, 17×17×17 k-mesh for the density of states): 32 s on 4 vCPUs (AMD EPYC)."]}}